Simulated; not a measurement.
{"formula": "Ca2Sb", "space_group": "I4/mmm", "property": "Seebeck coefficient against doping and temperature", "of": {"carriers": "holes"}, "method": {"name": "Boltzmann equation at a constant relaxation time, on HSE06's bands with spin–orbit coupling, as our own script fitted them to its levels and r²SCAN's", "program": "The DFT code and BoltzTraP2 26.3.1", "known_error": "In our tests on five undoped semimetals at 300 K, it had the wrong sign in two, and missed the measured coefficients by 8 to 79 μV/K, while it gave another, Fe₂VAl, a false gap of about 1 eV. In later tests with the DFT code on ScAs and WSi₂, whose bands overlap by over 1 eV, it had the right signs, and missed their small coefficients by up to 7 μV/K. In our tests on 16 doped crystals with gaps under 1 eV in r²SCAN, it missed 66 measured coefficients by 20 μV/K in the median, and nine in ten by under 70."}, "notes": ["BoltzTraP2 interpolated the bands from 136 k-points that symmetry leaves distinct, and misses further points near the edges by about 1 meV.", "The undoped values hang on the gap, and the coefficient above all on the assumption that electrons and holes have the same relaxation time. At 300 K they hold only for a perfect crystal, since a real one's defects can outnumber so few carriers.", "Each mass is that of one parabolic band with as many holes and the same conductivity or Seebeck coefficient. Those are of the holes alone, and count the undoped crystal's own among them.", "The values without an axis are for grains of all orientations side by side.", "While one sign of carrier conducts, the coefficient depends on how the relaxation time changes with energy, and not on its length. The second set of values has scattering in proportion to the density of states, which in doped crystals missed measurements by more, nearly always falling short, and sometimes had the wrong sign.", "The highest power factor is sought among the dopings of 10¹⁷ to 10²¹ per cm³ that give the coefficient the carriers' own sign, and leave the Fermi level within 0.5 eV of the gap.", "Doping only moves the Fermi level in the static crystal's bands, which is crude at 10²¹ per cm³. Phonon drag and polarons are left out, and whether the crystal can be so doped or so heated isn't calculated."], "caution": "Some of these results are doubtful; see the notes after them.", "values": {"net_doping_per_cm3": [1e+18, 1e+19, 1e+20, 1e+21], "seebeck_coefficient_microvolt_per_K": {"300 K": [611, 414, 225, 76], "600 K": [-132, 297, 309, 129], "900 K": [-180, -136, 213, 162]}, "seebeck_coefficient_with_scattering_by_density_of_states_microvolt_per_K": {"300 K": [536, 341, 152, 10], "600 K": [-376, -77, 234, 78], "900 K": [-296, -295, -81, 136]}, "seebeck_coefficient_by_axis_microvolt_per_K": {"a": {"300 K": [611, 414, 225, 79], "600 K": [-188, 258, 314, 137], "900 K": [-205, -168, 195, 171]}, "c": {"300 K": [612, 414, 224, 67], "600 K": [286, 440, 296, 103], "900 K": [100, 156, 290, 125]}}, "conductivity_over_relaxation_time_1e18_per_ohm_m_s": {"300 K": [0.023, 0.23, 2.2, 14], "600 K": [0.15, 0.19, 1.4, 10], "900 K": [1.1, 0.99, 1.2, 8.0]}, "conductivity_over_relaxation_time_by_axis_1e18_per_ohm_m_s": {"a": {"300 K": [0.025, 0.25, 2.4, 16], "600 K": [0.2, 0.22, 1.5, 12], "900 K": [1.5, 1.3, 1.5, 9.5]}, "c": {"300 K": [0.018, 0.18, 1.7, 11], "600 K": [0.054, 0.12, 1.0, 7.2], "900 K": [0.27, 0.29, 0.7, 5.0]}}, "undoped_seebeck_coefficient_microvolt_per_K": {"300 K": -195, "600 K": -190, "900 K": -184}, "undoped_seebeck_coefficient_with_scattering_by_density_of_states_microvolt_per_K": {"300 K": -562, "600 K": -388, "900 K": -295}, "undoped_seebeck_coefficient_by_axis_microvolt_per_K": {"a": {"300 K": -289, "600 K": -239, "900 K": -209}, "c": {"300 K": 346, "600 K": 230, "900 K": 93}}, "undoped_conductivity_over_relaxation_time_1e18_per_ohm_m_s": {"300 K": 0.00097, "600 K": 0.16, "900 K": 1.1}, "undoped_conductivity_over_relaxation_time_by_axis_1e18_per_ohm_m_s": {"a": {"300 K": 0.0012, "600 K": 0.22, "900 K": 1.5}, "c": {"300 K": 0.00043, "600 K": 0.051, "900 K": 0.27}}, "undoped_carriers_of_each_sign_per_cm3": {"300 K": 1.5e+16, "600 K": 3.2e+18, "900 K": 2.4e+19}, "fermi_level_below_the_valence_band_top_eV": {"300 K": [-0.12, -0.06, 0.0, 0.1], "600 K": [-0.25, -0.19, -0.07, 0.07], "900 K": [-0.28, -0.27, -0.17, 0.03]}, "conductivity_mass_in_electron_masses": {"300 K": [1.2, 1.2, 1.3, 2.0], "600 K": [2.0, 2.0, 2.1, 2.7], "900 K": [2.9, 2.9, 2.9, 3.5]}, "seebeck_mass_in_electron_masses": {"300 K": [2.5, 2.5, 2.6, 2.6], "600 K": [2.6, 2.6, 2.6, 2.5], "900 K": [2.5, 2.5, 2.5, 2.3]}, "highest_power_factor_over_relaxation_time_1e10_W_per_m_K2_s": {"300 K": 12, "600 K": 19, "900 K": 21}, "doping_at_that_power_factor_per_cm3": {"300 K": 3e+20, "600 K": 5e+20, "900 K": 8e+20}, "seebeck_coefficient_at_that_power_factor_microvolt_per_K": {"300 K": 158, "600 K": 181, "900 K": 179}, "gap_of_these_bands_eV": 0.43}, "structure": {"cell": {"a": 4.74, "c": 16.645}, "sites": [["Ca", "4c", 0, 0.5, 0], ["Ca", "4e", 0, 0, 0.1752], ["Sb", "4e", 0, 0, 0.3644]], "relaxed_in": "r²SCAN+rVV10", "starting_structure": "a calculated one from the Materials Project"}, "ground_state": {"method": "r²SCAN+rVV10", "program": "dft", "energy_above_hull_meV_per_atom": 0, "magnetic_order": "none"}, "notes_on_the_results": {"notes": ["The bands are r²SCAN's, corrected by a fit to HSE06's own levels at 49 k-points. Near the edges the fit misses a point that is left out of it by about 3 meV, on average.", "The bands have a gap of 0.43 eV, against a gap of 0.09 eV in r²SCAN with spin–orbit coupling.", "Within 0.3 eV of their top, the valence bands have maxima at a point near k = (0.33, 0.33, 1) (4 valleys). Here k is in the reciprocal axes of the conventional cell. Valleys with a barrier of under 15 meV between them count as one.", "The undoped crystal's own electrons and holes change the coefficient by 10 μV/K or more up to 10¹⁹ per cm³ at 600 K and up to 10²⁰ at 900 K, and the second set's often at heavier doping and lower temperature too. Those values, of which some even have their sign reversed, hang on the gap, and on giving electrons and holes the same relaxation time.", "The remaining notes are on the crystal's structure and ground state.", "In r²SCAN+rVV10, a gap as narrow as this crystal's is often half the real one, or less."]}, "run_times": {"this_property": ["r²SCAN single point, 2 runs (6 atoms): 4 s (75 k-points) and 7 s (243 k-points) on 4 vCPUs (AMD EPYC).", "r²SCAN single point with band energies, 2 runs (6 atoms, 147 k-points): 8 s (bands at 10 k-points) and 9 s (bands at 67 k-points) on 4 vCPUs (AMD EPYC).", "r²SCAN+SOC single point with band energies, 4 runs (6 atoms, 100 k-points): from 7 s (bands at 20 k-points) to 20 s (bands at 78 k-points) on 16 vCPUs (AMD EPYC), summing to 47 s.", "r²SCAN+SOC single point with band energies, 2 runs (6 atoms, 100 k-points): 16 s (bands at 8 k-points) and 16 s (bands at 5 k-points) on 4 vCPUs (AMD EPYC).", "Gaussian-process model of a hybrid's correction to the bands, 3 runs: 1 s each on 4 vCPUs, summing to 3 s.", "HSE06+SOC single point with band energies, 2 runs (6 atoms, 32 k-points, light settings): 91 s (bands at 23 k-points) and 1.7 min (bands at 18 k-points) on 16 vCPUs (AMD EPYC).", "BoltzTraP2, band interpolation and Boltzmann transport (6 atoms, 5 bands, 136 irreducible k-points): 3 s on 4 vCPUs (Intel Xeon).", "BoltzTraP2, band interpolation and search for valleys (6 atoms, 5 bands, 136 irreducible k-points): 2 s on 4 vCPUs (AMD EPYC).", "Together these used 69 vCPU-minutes."]}}